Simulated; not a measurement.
{"formula": "ScHf5N5", "space_group": "C2/m", "property": "Bader charges", "method": {"name": "r²SCAN, with Bader's analysis of the density", "program": "our DFT code", "known_error": "In our tests on over 100 crystals, our DFT code's and VASP's mean charges of an element differed by 0.01 e in the median, and by about 0.3 e at most, in perchlorates, where our DFT code's match a calculation with all the electrons."}, "notes": ["Sites are numbered by element in the order of the structure's list, and are given only where an element's atoms differ by 0.05 e or more.", "A Bader charge is not an oxidation state: in a salt it's usually smaller, and in an alloy it also counts how the atoms share the space.", "Our own script averages the atoms' charges, and gives any maximum of the density on a bond between two like atoms of a non-metal or metalloid to those atoms.", "Electrons between the atoms, as in an electride, count as an atom's unless the density has a maximum there.", "The values leave out spin–orbit coupling."], "structure": {"cell": {"a": 10.087, "b": 4.537, "c": 6.366, "beta": 108.67}, "sites": [["Sc", "2a", 0, 0, 0], ["Hf", "2c", 0, 0, 0.5], ["Hf", "4i", 0.3309, 0, 0.1636], ["Hf", "4i", 0.3312, 0, 0.6696], ["N", "2b", 0, 0.5, 0], ["N", "4i", 0.1666, 0, 0.332], ["N", "4i", 0.1693, 0, 0.8365]], "relaxed_in": "r²SCAN", "starting_structure": "a calculated one from the Alexandria database"}, "values": {"mean_charges_e": {"Sc": 1.77, "Hf": 1.63, "N": -1.99}, "charges_of_unlike_sites_e": {"Hf1": 1.16, "Hf2": 1.74, "Hf3": 1.77}, "mean_basin_volumes_Å3": {"Sc": 8.7, "Hf": 13.5, "N": 12.3}}, "ground_state": {"method": "r²SCAN", "program": "our DFT code", "energy_above_hull_meV_per_atom": 32, "magnetic_order": "none"}, "run_times": {"this_property": ["Our DFT code, r²SCAN single point with Bader charges (11 atoms, 672 k-points): 12 s on 16 vCPUs (AMD EPYC)."]}}